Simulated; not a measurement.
{"formula": "RbSn2Cl5", "space_group": "I4/mcm", "property": "Seebeck coefficient against doping and temperature", "of": {"carriers": "electrons"}, "method": {"name": "Boltzmann equation at a constant relaxation time, on HSE06's bands with spin–orbit coupling, as our own script fitted them to its levels and r²SCAN's", "program": "The DFT code and BoltzTraP2 26.3.1", "known_error": "In our only tests with gaps over 1 eV in r²SCAN, on three oxides and TiCoSb, whose gaps reach 2.2 eV, it fell short of all 14 measured coefficients, typically by a third."}, "notes": ["BoltzTraP2 interpolated the bands from 159 k-points that symmetry leaves distinct, and misses further points near the edges by about 1 meV.", "Each mass is that of one parabolic band with as many electrons and the same conductivity or Seebeck coefficient.", "While one sign of carrier conducts, the coefficient depends on how the relaxation time changes with energy, and not on its length. The second set of values has scattering in proportion to the density of states, which in doped crystals missed measurements by more, nearly always falling short, and sometimes had the wrong sign.", "Doping only moves the Fermi level in the static crystal's bands, which is crude at 10²¹ per cm³. Phonon drag and polarons are left out, and whether the crystal can be so doped or so heated isn't calculated.", "The remaining notes are on the crystal's structure and ground state.", "The gap of a halide in r²SCAN+rVV10 is typically 25 to 35% too narrow, by our tests."], "caution": "Some of these results are doubtful; see the notes after them.", "structure": {"cell": {"a": 7.99, "c": 14.056}, "sites": [["Rb", "4a", 0, 0, 0.25], ["Sn", "8h", 0.1751, 0.6751, 0], ["Cl", "4c", 0, 0, 0], ["Cl", "16l", 0.1669, 0.6669, 0.3665]], "relaxed_in": "r²SCAN+rVV10", "starting_structure": "a calculated one from the Materials Cloud three-dimensional crystals database, as copied in the data set Massive Atomic Diversity"}, "values": {"net_doping_per_cm3": [1e+18, 1e+19, 1e+20, 1e+21], "seebeck_coefficient_microvolt_per_K": {"300 K": [-511, -314, -128, -81], "600 K": [-619, -422, -236, -119], "900 K": [-697, -499, -308, -147]}, "seebeck_coefficient_with_scattering_by_density_of_states_microvolt_per_K": {"300 K": [-476, -280, -95, 1], "600 K": [-552, -354, -161, -46], "900 K": [-615, -417, -224, -90]}, "seebeck_coefficient_by_axis_microvolt_per_K": {"a": {"300 K": [-511, -314, -128, -81], "600 K": [-619, -422, -236, -119], "900 K": [-697, -499, -308, -146]}, "c": {"300 K": [-450, -255, -104, -87], "600 K": [-624, -430, -266, -181], "900 K": [-758, -561, -375, -218]}}, "conductivity_over_relaxation_time_1e18_per_ohm_m_s": {"300 K": [0.049, 0.48, 4.5, 29], "600 K": [0.039, 0.39, 3.7, 28], "900 K": [0.032, 0.32, 3.1, 26]}, "conductivity_over_relaxation_time_by_axis_1e18_per_ohm_m_s": {"a": {"300 K": [0.073, 0.73, 6.7, 43], "600 K": [0.059, 0.58, 5.5, 41], "900 K": [0.048, 0.48, 4.7, 39]}, "c": {"300 K": [0.00036, 0.0033, 0.02, 0.16], "600 K": [0.00022, 0.0021, 0.019, 0.19], "900 K": [0.00021, 0.0021, 0.021, 0.23]}}, "fermi_level_above_the_conduction_band_bottom_eV": {"300 K": [-0.1, -0.03, 0.05, 0.21], "600 K": [-0.25, -0.13, 0.0, 0.19], "900 K": [-0.43, -0.25, -0.07, 0.16]}, "conductivity_mass_in_electron_masses": {"300 K": [0.58, 0.58, 0.63, 0.98], "600 K": [0.72, 0.72, 0.77, 1.0], "900 K": [0.87, 0.87, 0.9, 1.1]}, "seebeck_mass_in_electron_masses": {"300 K": [1.1, 1.1, 1.1, 2.8], "600 K": [1.3, 1.3, 1.4, 2.2], "900 K": [1.6, 1.6, 1.7, 2.0]}, "highest_power_factor_over_relaxation_time_1e10_W_per_m_K2_s": {"300 K": 19, "600 K": 39, "900 K": 56}, "doping_at_that_power_factor_per_cm3": {"300 K": 1e+21, "600 K": 1e+21, "900 K": 1e+21}, "seebeck_coefficient_at_that_power_factor_microvolt_per_K": {"300 K": -81, "600 K": -119, "900 K": -149}, "with_a_coefficient_of_at_least_100_microvolt_per_K": {"highest_power_factor_over_relaxation_time_1e10_W_per_m_K2_s": {"300 K": 7.6}, "doping_at_that_power_factor_per_cm3": {"300 K": 6e+19}, "seebeck_coefficient_at_that_power_factor_microvolt_per_K": {"300 K": -165}}, "gap_of_these_bands_eV": 3.73}, "ground_state": {"method": "r²SCAN+rVV10", "program": "dft", "energy_above_hull_meV_per_atom": 0, "magnetic_order": "none"}, "notes_on_the_results": {"notes": ["The bands are r²SCAN's, corrected by a fit to HSE06's own levels at 35 k-points. Near the edges the fit misses a point that is left out of it by about 1 meV, on average.", "The bands have a gap of 3.73 eV, against a gap of 3.17 eV in r²SCAN with spin–orbit coupling.", "Within 0.3 eV of their bottom, the conduction bands have minima at the zone-boundary point k = (0, 0, 1) (one valley), at the zone-boundary point k = (0.5, 0.5, 0) (one valley, 0.23 eV higher) and at the zone-boundary point k = (0, 0, 1) (one valley, 0.26 eV higher). Here k is in the reciprocal axes of the conventional cell. Valleys with a barrier of under 15 meV between them count as one.", "The values without an axis are for grains of all orientations side by side. It can conduct under 5% as well along c as it does at best, so the coefficient there is of little use.", "The highest power factor is sought among the dopings of 10¹⁷ to 10²¹ per cm³ that give the coefficient the carriers' own sign, and leave the Fermi level within 0.5 eV of the gap. At 300 and 600 K it is still rising at one of those limits. At 300 K its coefficient is under 100 μV/K in size, so the carriers' own conduction of heat would leave a poor thermoelectric."]}, "run_times": {"this_property": ["r²SCAN single point, 2 runs (16 atoms): 8 s (3×3×3 k-mesh) and 13 s (5×5×5 k-mesh) on 4 vCPUs (AMD EPYC).", "r²SCAN single point with band energies, 2 runs (16 atoms, 3×3×3 k-mesh): 8 s (bands at 42 k-points) and 10 s (bands at 32 k-points) on 16 vCPUs (AMD EPYC).", "r²SCAN single point with band energies (16 atoms, 3×3×3 k-mesh, bands at 10 k-points): 10 s on 4 vCPUs (AMD EPYC).", "r²SCAN+SOC single point with band energies, 6 runs (16 atoms, 3×3×3 k-mesh): from 10 s (bands at 5 k-points) to 64 s (bands at 98 k-points) on 16 vCPUs (AMD EPYC), summing to 2.9 min.", "Gaussian-process model of a hybrid's correction to the bands, 3 runs: 2 s each on 4 vCPUs (AMD EPYC), summing to 6 s.", "HSE06+SOC single point with band energies, 3 runs (16 atoms, 16 k-points, light settings): from 75 s to 77 s (both of those: bands at 9 k-points) on 32 vCPUs (AMD EPYC), summing to 3.8 min.", "BoltzTraP2, band interpolation and Boltzmann transport (16 atoms, 9 bands, 159 irreducible k-points): 3 s on 4 vCPUs (AMD EPYC).", "BoltzTraP2, band interpolation and search for valleys (16 atoms, 9 bands, 159 irreducible k-points): 3 s on 4 vCPUs (AMD EPYC).", "Together these used 2.9 vCPU-hours."]}}